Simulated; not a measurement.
{"formula": "Fe15ZnAl4", "space_group": "P4/mmm", "property": "plasma frequency and Fermi velocity", "method": {"name": "r²SCAN", "program": "The DFT code and BoltzTraP2 26.3.1", "known_error": "In our tests on 28 metals, its plasma frequencies missed the measured ones by 13% in the median and were mostly too high, most of all in the magnets Fe and FeSn, at 1.7 and 2.6 times the measured."}, "notes": ["BoltzTraP2 interpolated the bands from 546 irreducible k-points. The sums over the Fermi surface are at 300 K, without spin–orbit coupling. The plasma frequency is Drude's, unscreened. All electrons are taken to have one mean free path λ, which isn't calculated. Correlations that make electrons heavier are left out.", "These are the figures of the magnetic order that is given, and can change much with that order.", "The remaining notes are on the crystal's structure and ground state.", "r²SCAN puts the magnetic metals Cr, Fe and Co too low in energy beside many of their compounds, so one that has been made can seem unstable, most of all where that element is among its competing phases.", "r²SCAN can give a metal moments that are too large, or that the real one lacks, and can choose the wrong order."], "structure": {"cell": {"a": 3.635, "c": 18.277}, "sites": [["Fe", "1a", 0, 0, 0], ["Fe", "2e", 0, 0.5, 0.5], ["Fe", "2g", 0, 0, 0.2002], ["Fe", "2g", 0, 0, 0.4], ["Fe", "4i", 0, 0.5, 0.1], ["Fe", "4i", 0, 0.5, 0.2999], ["Zn", "1c", 0.5, 0.5, 0], ["Al", "2h", 0.5, 0.5, 0.1996], ["Al", "2h", 0.5, 0.5, 0.3999]], "relaxed_in": "r²SCAN", "starting_structure": "a calculated one from the Alexandria database"}, "values": {"plasma_frequency_eV": 3.7, "rms_fermi_velocity_1e5_m_per_s": 3.87, "resistivity_times_mean_free_path_1e-16_ohm_m2": 16.1, "lowest_plasma_frequency_eV": 3.31, "highest_plasma_frequency_eV": 3.88, "resistivity_times_mean_free_path_along_best_axis_1e-16_ohm_m2": 14.3, "resistivity_times_mean_free_path_along_worst_axis_1e-16_ohm_m2": 21.3, "spin_polarisation_of_current_percent": 32}, "ground_state": {"method": "r²SCAN", "program": "dft", "energy_above_hull_meV_per_atom": 19, "magnetic_order": "ferromagnetic"}, "notes_on_the_results": {"notes": ["The plasma frequency is 3.88 eV in the ab plane and 3.31 along c, with a root mean square of 3.70.", "The resistivity times λ is 14.3 × 10⁻¹⁶ Ω m² in the ab plane and 21.3 along c, with a harmonic mean of 16.1.", "The mean plasma frequency is 3.00 eV for the majority spin and 2.16 eV for the minority spin, which add in squares. In these sums the two spins have 0.10 and 0.33 states per eV and atom, with root-mean-square velocities of 6.58 and 2.58 × 10⁵ m/s. With one relaxation time, the current's spin polarisation is 32%, in favour of the majority spin."]}, "run_times": {"this_property": ["r²SCAN single point with band energies, 13 runs (20 atoms, 900 k-points, spin-polarised): from 61 s (bands at 45 k-points) to 2.4 min (bands at 160 k-points) on 16 vCPUs (Intel Xeon), summing to 22 min.", "BoltzTraP2, band interpolation and Boltzmann transport, 4 runs (20 atoms): from 9 s (29 bands, 45 irreducible k-points) to 13 s (29 bands, 546 irreducible k-points) on 4 vCPUs (Intel Xeon), summing to 44 s.", "Together these used 5.9 vCPU-hours."]}}